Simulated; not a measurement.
{"formula": "YGa5", "space_group": "Cmmm", "property": "Bader charges", "method": {"name": "r²SCAN, with Bader's analysis of the density", "program": "our DFT code", "known_error": "In our tests on over 100 crystals, our DFT code's and VASP's mean charges of an element differed by 0.01 e in the median, and by about 0.3 e at most, in perchlorates, where our DFT code's match a calculation with all the electrons."}, "notes": ["Sites are numbered by element in the order of the structure's list, and are given only where an element's atoms differ by 0.05 e or more.", "A Bader charge is not an oxidation state: in a salt it's usually smaller, and in an alloy it also counts how the atoms share the space.", "Our own script averages the atoms' charges, and gives any maximum of the density on a bond between two like atoms of a non-metal or metalloid to those atoms.", "Electrons between the atoms, as in an electride, count as an atom's unless the density has a maximum there."], "structure": {"cell": {"a": 4.191, "b": 12.054, "c": 4.455}, "sites": [["Y", "2a", 0, 0, 0], ["Ga", "2c", 0.5, 0, 0.5], ["Ga", "4i", 0, 0.317, 0], ["Ga", "4j", 0, 0.1739, 0.5]], "relaxed_in": "r²SCAN", "starting_structure": "a calculated one from the Alexandria database"}, "values": {"mean_charges_e": {"Y": 1.52, "Ga": -0.3}, "charges_of_unlike_sites_e": {"Ga1": -0.42, "Ga2": -0.26, "Ga3": -0.29}, "mean_basin_volumes_Å3": {"Y": 15.7, "Ga": 19.4}}, "ground_state": {"method": "r²SCAN", "program": "our DFT code", "energy_above_hull_meV_per_atom": 128, "magnetic_order": "none"}, "run_times": {"this_property": ["Our DFT code, r²SCAN single point with Bader charges (6 atoms, 756 k-points): 9 s on 4 vCPUs (AMD EPYC)."]}}